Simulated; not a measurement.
{"formula": "SnO", "space_group": "Pmn2_1", "property": "point defect", "of": {"defect": "N on O's site"}, "method": {"name": "r²SCAN+rVV10 supercell at one k-point, searched from several starting structures in PBEsol, relaxed in VASP, given its energies by single points in our DFT code, corrected for its size, and set against HSE06's band edges", "program": "VASP 6.6.1 for the supercells' structures, with our DFT code for their energies, our DFT code for the band edges and the permittivity, and pydefect 0.10.1 for the correction", "known_error": "Twenty-four acceptors' levels were 0.26 eV from measured ones on average, and mostly too deep; formation energies were 0.5 eV off for Schottky and Frenkel pairs, nearly all in halides, and a like calculation of neutral oxygen vacancies was 0.8 eV off. All those tests but the oxygen vacancies' had VASP's energies for the supercells, and not our DFT code's. The cells weren't relaxed again in our DFT code, which would usually change the energies only slightly."}, "notes": ["Charges from +1 to −1 were calculated, in a supercell of 48 atoms whose images lie 9.9 Å apart. There, at one mean-value k-point, away from Γ, VASP relaxed nine defect structures with PBEsol, and then, with r²SCAN+rVV10, the best at each charge that the defect held. A relaxation stops, often at its first step in the second functional, once it is predicted to gain under 4 meV more in the first or 8 meV in the second, and that gain is counted. One that runs out of steps may have up to 50 meV left. The size correction (after Kumagai and Oba) uses a static permittivity of 9.5 to 13.9 by axis.", "Only the nearest neighbours are listed, so longer bonds may be left out.", "The remaining notes are on the crystal's structure and ground state.", "A real form can lie above another if it is made at high pressure or temperature. DFT can also misrank two forms, as r²SCAN puts rutile above anatase, and hcp Co above bcc.", "The gap in r²SCAN+rVV10 is typically 20 to 30% too narrow, by our tests."], "caution": "Some of these results are doubtful; see the notes after them.", "structure": {"cell": {"a": 3.303, "b": 5.757, "c": 4.001}, "sites": [["Sn", "2a", 0, 0.2295, 0], ["O", "2a", 0, 0.8936, 0.2156]], "relaxed_in": "r²SCAN+rVV10", "starting_structure": "a calculated one from the Materials Project"}, "values": {"host_band_gap_eV": 2.08, "stable_charges": null, "transition_levels": [{"charges": "0/-1", "above_valence_band_eV": null, "below_conduction_band_eV": null}], "formation_energy_with_fermi_level_at_valence_band_top_eV": {"0": 2.58, "-1": 2.83}, "formation_energy_with_fermi_level_in_mid_gap_eV": 1.79, "growth_for_these_energies": {"favours_the_defect": "most", "chemical_potentials_from_elements_at_0_K_eV": {"N": -1.03, "O": -2.93}, "in_equilibrium_with": ["the phases into which the crystal would decompose, in its place", "N₂ gas at 1000 K and 1 bar", "elemental Sn", "solid SnO₂ from the Materials Project"]}, "unpaired_electrons": {"0": 1, "-1": 0}}, "ground_state": {"method": "r²SCAN+rVV10", "program": "our DFT code", "energy_above_hull_meV_per_atom": 130, "magnetic_order": "none"}, "notes_on_the_results": {"notes": ["Aligned by the mean electrostatic potential, HSE06's valence-band top lies 0.27 eV below r²SCAN+rVV10's, and its conduction-band bottom 0.16 eV above r²SCAN+rVV10's, whose gap is 1.65 eV with the supercell's settings. These values leave out spin–orbit coupling, which narrows the ground state's gap by 0.08 eV. Unless it is said below, a deep level stays put while those edges move, so its depth changes by that edge's shift.", "The formation energies and levels are from single points in our DFT code with r²SCAN+rVV10, at the same k-point, on the structures that VASP relaxed: the perfect cell's and the defect's at charges of +1, 0 and −1. The elements' energies are our DFT code's too, as the chemical potentials are. The structures, the spins, the orbitals that decide which states count and the relaxation that follows a capture are VASP's. So are r²SCAN's own gap and band edges above.", "At a charge of 0 the hole has a wide orbital made of the band's own states, so that hole's energy is counted from the valence-band top, and moves with it from r²SCAN to HSE06.", "At a charge of −1, it has 3 Sn at 2.11 Å, where O had 3 Sn at 2.12 Å. At a charge of 0, with one unpaired electron and 34% of the atoms' spin on one N and one Sn, it has 3 Sn at 2.09 to 2.12 Å, where O had 3 Sn at 2.12 Å.", "These energies put the crystal 130 meV per atom above its competing phases of other formulas, so it is taken as level with them, which narrows the chemical potentials' range or fixes them.", "N₂ and O₂ are taken as no richer than at 1000 K and 1 bar, and all else is at 0 K. No growth is in equilibrium with so unstable a crystal. Its own atoms' chemical potentials are on average 0.13 eV higher than those that are used, and one element's may be many times that, which would shift the formation energies, but not the levels.", "With two or more holes, this defect may have a lower structure than the search found, since the atoms around it can then bond or move in more ways than were tried. So the values that this is likeliest to change aren't given, and the others are for the structures that were found.", "The remaining notes are on the crystal's structure and ground state.", "Another structure of this formula, a measured one (COD 1100021) in space group P4/nmm, lies 91 meV per atom below the crystal."]}, "run_times": {"this_property": ["Our DFT code, r²SCAN single point, 2 runs (4 atoms): 3 s (120 k-points) and 7 s (490 k-points) on 4 vCPUs (Intel Xeon 6975P-C).", "Our DFT code, r²SCAN single point with band energies, 3 runs (4 atoms, 120 k-points): from 3 s (bands at 20 k-points) to 8 s (bands at 151 k-points) on 4 vCPUs, summing to 15 s.", "Our DFT code, HSE06 single point with band energies (4 atoms, 120 k-points, bands at 5 k-points): 32 s on 16 vCPUs (AMD EPYC).", "Our DFT code, r²SCAN single point with band energies (4 atoms, 315 k-points, bands at 4 k-points): 5 s on 4 vCPUs (AMD EPYC).", "Our DFT code, r²SCAN DFPT Γ-point phonons, permittivity and Born charges with their ground state (4 atoms, 180 k-points, further k-points of its own for the field's response): 30 s on 4 vCPUs (Intel Xeon 6975P-C).", "pydefect, finite-size charge corrections, 10 runs: 2 to 3 s each on 4 vCPUs, summing to 23 s.", "Our DFT code, r²SCAN+rVV10 single point, 4 runs (48 atoms, 1 k-point): from 25 s to 59 s (spin-polarised) on 4 vCPUs (Intel Xeon), summing to 2.4 min.", "Our DFT code, r²SCAN+rVV10 single point with band energies (4 atoms, 315 k-points, bands at 4 k-points): 9 s on 4 vCPUs (Intel Xeon).", "Its runs, timed or not, include those on the perfect crystal, and any on an element, but not those behind its hull of competing phases."]}}